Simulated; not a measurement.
{"formula": "CaCu2AlS4", "space_group": "I-42m", "property": "band gap", "method": {"name": "HSE06, without phonons or spin–orbit coupling", "program": "dft", "known_error": "In our tests HSE06 left no gap in two magnets that are measured to have one of about 1 eV or more."}, "notes": ["The calculation keeps the crystal's symmetry, so it could miss a gap that needs orbitals or charges to order, or atoms to pair."], "caution": "The crystal's structure or ground state is in some doubt; see the notes after the results.", "structure": {"cell": {"a": 6.311, "c": 7.541}, "sites": [["Ca", "2a", 0, 0, 0], ["Cu", "4d", 0, 0.5, 0.25], ["Al", "2b", 0, 0, 0.5], ["S", "8i", 0.2066, 0.2066, 0.3305]], "relaxed_in": "r²SCAN", "starting_structure": "a calculated one from the Alexandria database"}, "values": {"band_gap_eV": 0.0, "sizes_of_the_largest_moments_within_atomic_spheres_μB": {"Cu": 0.21}}, "ground_state": {"method": "r²SCAN", "program": "dft", "energy_above_hull_meV_per_atom": 89, "band_gap_eV": 0.0, "magnetic_order": "antiferromagnetic", "kind_of_order_is_decided_in_this_method": false}, "notes_on_the_results": {"notes": ["The remaining notes are on the crystal's structure and ground state.", "The magnetic order is undecided, since the lowest states are too close to rank with confidence. Only some starts reach its moments, and DFT often gives such a metal moments that the real one lacks, so this one's may not be real."]}, "run_times": {"this_property": ["HSE06 single point with band energies (16 atoms, 54 k-points, bands at 5 k-points, spin-polarised): 94 s on 16 vCPUs (AMD EPYC).", "PBEsol+U single point (16 atoms, 8 k-points, spin-polarised): 6 s on 4 vCPUs (AMD EPYC).", "HSE06 single point (16 atoms, 54 k-points, spin-polarised): 94 s on 16 vCPUs (AMD EPYC).", "Together these used 51 vCPU-minutes."]}}